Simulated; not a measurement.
{"formula": "NiHfAsO6", "space_group": "P4_2nm", "property": "band gap and magnetic moments under pressure", "method": {"name": "r²SCAN+U (U = 2.4 eV on Ni), from cells of slightly less and more volume with the shape and atoms relaxed, at 0 K", "program": "dft", "known_error": "In our tests of r²SCAN on nine mostly stiff crystals without moments, the gap's dE/d ln V was on average 1.0 eV from the measured one and its dE/dP 7 meV per GPa, though a soft crystal's error per GPa can be many times that, and those tests say nothing of a magnet's slopes."}, "notes": ["The slopes leave out spin–orbit coupling, which can change them.", "The remaining notes are on the crystal's structure and ground state.", "In our tests on oxides, the gap in r²SCAN with a U missed measured ones by 0.5 eV on average, and was about as often too wide as too narrow.", "r²SCAN+U can choose the wrong magnetic order, or give one to a crystal that really has none."], "caution": "The crystal's structure or ground state is in some doubt; see the notes after the results.", "structure": {"cell": {"a": 4.616, "c": 8.863}, "sites": [["Ni", "2a", 0, 0, 0], ["Hf", "2a", 0, 0, 0.3298], ["As", "2a", 0, 0, 0.666], ["O", "4c", 0.1794, 0.1794, 0.8268], ["O", "4c", 0.1896, 0.1896, 0.5178], ["O", "4c", 0.2139, 0.2139, 0.1658]], "relaxed_in": "r²SCAN+U (U = 2.4 eV on Ni)", "starting_structure": "a calculated one from the Alexandria database"}, "values": {"gap_slope_with_pressure_meV_per_GPa": null, "gap_slope_with_log_volume_eV": null, "least_direct_gap_slope_with_log_volume_eV": null, "log_moment_slope_with_log_volume": 2.98, "hydrostatic_bulk_modulus_GPa": 184}, "ground_state": {"method": "r²SCAN+U", "program": "dft", "energy_above_hull_meV_per_atom": 156, "band_gap_eV": 0.07, "band_gap_with_spin_orbit_eV": 0.07, "magnetic_order": "ferromagnetic", "kind_of_order_is_decided_in_this_method": false}, "notes_on_the_results": {"notes": ["With 1% less and more volume (steps of 0.01 in ln V), and the shape and atoms relaxed, in the same magnetic order, the pressure changes by +1.90 and −1.78 GPa, which is a bulk modulus of 184 GPa. Each 1% of volume changes a by 0.40% and c by 0.19%.", "The r²SCAN+U gap falls under 0.05 eV, which counts as none, when stretched, so no slope is given. From the squeezed cell to the stretched one, the conduction bands begin 0.114, 0.066 and 0.017 eV above the top of the valence bands.", "The integral of the spin density's size, which is 0.18 μB per atom, changes by −2.76% when squeezed and by +3.19% when stretched, so d ln m/d ln V is 2.98. The net moment doesn't change.", "The remaining notes are on the crystal's structure and ground state.", "The magnetic order is undecided, since the lowest states are too close to rank with confidence.", "A distortion to a lower symmetry strains the crystal by up to 1.1% and shifts atoms by up to 0.07 Å, which is averaged out in the structure that is given."]}, "run_times": {"this_property": ["r²SCAN+U relaxation in a fixed cell, 9 runs (36 atoms, 270 k-points, spin-polarised): from 3.4 min (1 step) to 18 min (4 steps) on 16 vCPUs, summing to 85 min.", "r²SCAN+U single point, 2 runs (18 atoms, spin-polarised): 26 s (192 k-points) and 53 s (448 k-points) on 16 vCPUs (AMD EPYC).", "r²SCAN+U single point with band energies, 3 runs (18 atoms, spin-polarised): from 59 s (192 k-points, bands at 198 k-points) to 1.8 min (448 k-points, bands at 348 k-points) on 16 vCPUs (AMD EPYC), summing to 4.0 min.", "Together these used 24 vCPU-hours."]}}